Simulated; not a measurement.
{"formula": "LiLa(CN2)2", "space_group": "P2_1/m", "property": "band gap", "method": {"name": "HSE06, without phonons or spin–orbit coupling, but for the values that name the coupling", "program": "dft"}, "notes": ["Coordinates of k are in the reciprocal axes of the conventional cell."], "structure": {"cell": {"a": 5.428, "b": 3.783, "c": 10.151, "beta": 101.09}, "sites": [["Li", "2e", 0.0952, 0.25, 0.3549], ["La", "2e", 0.5189, 0.25, 0.8062], ["C", "2e", 0.7201, 0.25, 0.4727], ["C", "2e", 0.9253, 0.25, 0.11], ["N", "2e", 0.1494, 0.25, 0.1597], ["N", "2e", 0.6982, 0.25, 0.066], ["N", "2e", 0.7061, 0.25, 0.3493], ["N", "2e", 0.7461, 0.25, 0.5945]], "relaxed_in": "r²SCAN", "starting_structure": "a calculated one from the Materials Project"}, "values": {"band_gap_eV": 4.27, "gap_type": "indirect", "valence_top_at": "zone-boundary point k = (0.5, 0, −0.5)", "conduction_bottom_at": "zone-boundary point k = (0, 0, 0.5)", "least_direct_gap_eV": 4.37, "least_direct_gap_at": "zone-boundary point k = (0, 0, 0.5)", "band_gap_with_spin_orbit_eV": 4.27}, "ground_state": {"method": "r²SCAN", "program": "dft", "energy_above_hull_meV_per_atom": 0, "band_gap_eV": 3.51, "magnetic_order": "none"}, "notes_on_the_results": {"notes": ["Spin–orbit coupling doesn't change the gap in r²SCAN on this structure, and so is taken not to change HSE06's."], "on_the_method": {"known_error": "In our tests on crystals other than halides to which it gave 4 to 6 eV, HSE06 missed 14 measured band gaps by 0.4 eV on average, nearly always too narrow, and 28 edges of absorption by as much, either way."}}, "run_times": {"this_property": ["HSE06 single point with band energies (16 atoms, 32 k-points, bands at 8 k-points): 13 s on 16 vCPUs (AMD EPYC).", "r²SCAN+SOC single point with band energies (16 atoms, 48 k-points, with a search for the band edges over many further k-points): 11 s on 16 vCPUs (AMD EPYC).", "Together these used 6.4 vCPU-minutes.", "Of these, the runs added for a study of the band edges with spin–orbit coupling (methods run: r²SCAN+SOC) used 2.9 vCPU-minutes.", "A calculation may also rest on runs that weren't added for it."]}}